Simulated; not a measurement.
{"formula": "MoIrPt", "space_group": "Imm2", "property": "relaxed structure and formation energy", "method": {"name": "r²SCAN", "program": "our DFT code", "known_error": "On alloys and other crystals with few anions or none in our tests, it missed measured formation enthalpies by 0.05 eV per atom and volumes by 1.5% on average. Its competing phases and elements may have used any of our builds. Put on one zero, their energies agreed within 0.13 meV per atom in nine of ten, but about one magnetic run in fifty ended in another state."}, "notes": ["A learned potential took the relaxation's first steps, and DFT finished it. No distortion of lower symmetry was looked for, except any that an order of spins or orbitals brings, so the crystal may be unstable against one.", "The values with spin–orbit coupling rest on a further run, with no atom moved. All the others leave it out. In our tests on six compounds, our DFT code and VASP differed by 0.01 eV per atom on average in the coupling's effect on the formation energy.", "The hull is built from a list of measured and predicted phases of these elements, in the same method. Most of those were relaxed by a learned potential and then loosely by DFT, which in a few left the potential's cell as it was.", "In our tests the cohesive energies of 22 transition metals missed by 0.4 eV per atom on average, and a compound carries its elements' errors in proportion.", "The states at the Fermi level are averaged over about 0.1 eV.", "The formation energy is relative to bcc Mo, fcc Ir and fcc Pt.", "Our list of phases has no other structure of this formula, so none was compared."], "values": {"formation_energy_eV_per_atom": -0.308, "energy_above_hull_meV_per_atom": 66, "cohesive_energy_eV_per_atom": 6.45, "band_gap_eV": 0.0, "states_at_fermi_level_per_eV_per_atom": 0.61, "unenhanced_sommerfeld_coefficient_mJ_per_K2_per_mol_of_atoms": 1.43, "density_g_per_cm3": 17.99, "volume_Å3_per_atom": 14.87, "magnetic_order": "none", "formation_energy_with_spin_orbit_eV_per_atom": -0.296, "band_gap_with_spin_orbit_eV": 0.0, "states_at_fermi_level_with_spin_orbit_per_eV_per_atom": 0.73, "dimensions_of_bonding": 3, "is_polar": true, "nearest_neighbours_Å": {"Mo–Ir": 2.71, "Ir–Pt": 2.73}, "neighbours": {"Mo": "5 Ir (4 at 2.71 and 1 at 2.88 Å), 5 Pt (1 at 2.74 and 4 at 2.78 Å) and 2 Mo at 2.74 Å [cuboctahedron]", "Ir": "5 Mo (4 at 2.71 and 1 at 2.88 Å), 5 Pt (1 at 2.73 and 4 at 2.79 Å) and 2 Ir at 2.74 Å [cuboctahedron]", "Pt": "5 Ir (1 at 2.73 and 4 at 2.79 Å), 5 Mo (1 at 2.74 and 4 at 2.78 Å) and 2 Pt at 2.74 Å [cuboctahedron]"}, "lowest_mixture_of_other_formulas": [{"formula": "MoIr2", "space_group": "Pnma", "share_of_atoms": 0.5, "formation_energy_eV_per_atom": -0.361, "structure_is_from": "Alexandria"}, {"formula": "MoPt2", "space_group": "Immm", "share_of_atoms": 0.5, "formation_energy_eV_per_atom": -0.387, "structure_is_from": "the Materials Project"}], "energy_above_that_mixture_meV_per_atom": 66}, "structure": {"cell": {"a": 2.744, "b": 3.895, "c": 8.35}, "sites": [["Mo", "2a", 0, 0, 0], ["Ir", "2a", 0, 0, 0.3449], ["Pt", "2a", 0, 0, 0.6715]], "relaxed_in": "r²SCAN", "before_relaxation": {"source": "a calculated one from the Alexandria database", "space_group": "Imm2", "cell": {"a": 2.762, "b": 3.924, "c": 8.405}, "sites": [["Mo", "2a", 0, 0, 0], ["Ir", "2a", 0, 0, 0.345], ["Pt", "2a", 0, 0, 0.6715]]}}, "notes_on_the_results": {"notes": ["No lower state came from starting with parallel or opposed spins."]}, "run_times": {"relaxation_and_ground_state": ["The learned potential PET-MAD, first guess at the structure, which DFT may not use (3 atoms): 10 s on 4 vCPUs (AMD EPYC).", "Our DFT code, r²SCAN single point, 11 runs: from 6 s (3 atoms, 192 k-points, spin-polarised) to 26 s (6 atoms, 480 k-points, spin-polarised, light settings) on 4 vCPUs (AMD EPYC), summing to 2.7 min.", "Our DFT code, r²SCAN relaxation (3 atoms, 960 k-points, 6 steps): 21 s on 4 vCPUs (AMD EPYC).", "Our DFT code, r²SCAN relaxation (3 atoms, 4,608 k-points, 6 steps): 19 s on 16 vCPUs (AMD EPYC).", "Our DFT code, r²SCAN single point with band energies (3 atoms, 960 k-points, bands at 711 k-points): 14 s on 4 vCPUs (AMD EPYC).", "Our DFT code, r²SCAN single point with density of states (3 atoms, 3,087 k-points): 17 s on 4 vCPUs (AMD EPYC).", "Our DFT code, r²SCAN+SOC single point with density of states (3 atoms, 3,087 k-points): 20 s on 16 vCPUs (AMD EPYC).", "Together these used 25 vCPU-minutes."]}}